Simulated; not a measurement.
{"formula": "SrZrO3", "space_group": "R-3c", "property": "electric field gradients and quadrupole couplings", "method": {"name": "r²SCAN", "program": "dft", "known_error": "In our tests on 74 crystals, 83 quadrupole couplings of various elements lay typically 10% from the measured ones, and within 25% four times in five, though small ones can be far off."}, "notes": ["The gradients are for atoms at rest. Vzz is the tensor's principal value of largest size. A coupling is the size of eQVzz/h, for the isotope's tabulated quadrupole moment Q (Stone, IAEA, INDC(NDS)-0833, 2021).", "The remaining notes are on the crystal's structure and ground state.", "The gap in r²SCAN is typically 20 to 30% too narrow, by our tests."], "values": {"sites": {"Sr": {"Vzz_1e21_V_per_m2": 5.55, "asymmetry": 0.0, "isotope": "87Sr", "quadrupole_coupling_size_MHz": 40.9, "highest_NQR_line_MHz": 6.82}, "Zr": {"Vzz_1e21_V_per_m2": 2.25, "asymmetry": 0.0, "isotope": "91Zr", "quadrupole_coupling_size_MHz": 9.58, "highest_NQR_line_MHz": 2.88}, "O": {"Vzz_1e21_V_per_m2": 1.44, "asymmetry": 0.65, "Vzz_axis": "at 83° to its shortest bond (to Zr)", "isotope": "17O", "quadrupole_coupling_size_MHz": 0.889, "highest_NQR_line_MHz": 0.249}}}, "measured": ["Measured on SrZrO3 (Pnma): field gradient asymmetry 0.62 (for Sr, by nuclear magnetic resonance).", "Measured on SrZrO3 (Pnma): quadrupole coupling 31.2 MHz (for Sr, for ⁸⁷Sr, by nuclear magnetic resonance)."], "structure": {"cell": {"a": 5.837, "c": 14.178}, "sites": [["Sr", "6a", 0, 0, 0.25], ["Zr", "6b", 0, 0, 0], ["O", "18e", 0.4324, 0, 0.25]], "relaxed_in": "r²SCAN", "starting_structure": "a calculated one from the Open Quantum Materials Database"}, "ground_state": {"method": "r²SCAN", "program": "dft", "energy_above_hull_meV_per_atom": 7, "magnetic_order": "none"}, "notes_on_the_results": {"notes": ["By Löwdin's projections, O's p orbital along the axis of Vzz holds 1.67 electrons, and the two across it 1.67 each on average. These counts move charge from anions to cations, so they compare only between sites with like neighbours, and to about 0.03 electron. In our tests an imbalance of under 0.2 electron followed the gradient poorly.", "The remaining notes are on the crystal's structure and ground state.", "The crystal lies 7 meV per atom above another structure of this formula, a measured one (COD 1528398) in space group Pnma."]}, "run_times": {"this_property": ["r²SCAN single point with electric field gradients (10 atoms, 7×7×7 k-mesh): 9 s on 4 vCPUs (AMD EPYC).", "r²SCAN single point (10 atoms, 7×7×7 k-mesh): 10 s on 4 vCPUs (AMD EPYC).", "Together these used 76 vCPU-seconds."]}}